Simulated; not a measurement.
{"formula": "Zr5CuGe3", "space_group": "P6_3/mcm", "property": "relaxed structure and formation energy", "method": {"name": "r²SCAN", "program": "dft", "known_error": "On alloys and other crystals with few anions or none in our tests, it missed measured formation enthalpies by 0.05 eV per atom and volumes by 1.5% on average. Its competing phases and elements may have used any of our builds. Put on one zero, their energies agreed within 0.13 meV per atom in nine of ten, but about one magnetic run in fifty ended in another state."}, "notes": ["A learned potential took the relaxation's first steps, and DFT finished it. No distortion of lower symmetry was looked for, except any that an order of spins or orbitals brings, so the crystal may be unstable against one.", "The hull is built from a list of measured and predicted phases of these elements, in the same method. Most of those were relaxed by a learned potential and then loosely by DFT, which in a few left the potential's cell as it was.", "In our tests the cohesive energies of 22 transition metals missed by 0.4 eV per atom on average, and a compound carries its elements' errors in proportion.", "The states at the Fermi level are averaged over about 0.1 eV.", "A label such as Zr1 counts that element's sites, in the structure's order.", "The formation energy is relative to ω-Zr (lower in r²SCAN than its usual form), fcc Cu and diamond Ge.", "Our list of phases has no other structure of this formula, so none was compared."], "structure": {"cell": {"a": 8.258, "c": 5.689}, "sites": [["Zr", "4d", "1/3", "2/3", 0], ["Zr", "6g", 0.2736, 0, 0.25], ["Cu", "2b", 0, 0, 0], ["Ge", "6g", 0.6193, 0, 0.25]], "relaxed_in": "r²SCAN", "before_relaxation": {"source": "a guess, made by putting other elements into another crystal's structure, and relaxing or resizing it with learned potentials", "space_group": "P6_3/mcm", "cell": {"a": 8.296, "c": 5.667}, "sites": [["Zr", "4d", "1/3", "2/3", 0], ["Zr", "6g", 0.2728, 0, 0.25], ["Cu", "2b", 0, 0, 0], ["Ge", "6g", 0.6181, 0, 0.25]]}}, "values": {"formation_energy_eV_per_atom": -0.736, "energy_above_hull_meV_per_atom": 49, "cohesive_energy_eV_per_atom": 5.62, "band_gap_eV": 0.0, "states_at_fermi_level_per_eV_per_atom": 0.67, "unenhanced_sommerfeld_coefficient_mJ_per_K2_per_mol_of_atoms": 1.57, "density_g_per_cm3": 7.29, "volume_Å3_per_atom": 18.66, "magnetic_order": "none", "dimensions_of_bonding": 3, "is_polar": false, "nearest_neighbours_Å": {"Zr–Cu": 2.67, "Zr–Ge": 2.81, "Zr–Zr": 2.84}, "neighbours": {"Zr1": "8 Zr (2 at 2.84 and 6 at 3.35 Å) and 6 Ge at 2.95 Å", "Zr2": "2 Cu at 2.67 Å, 5 Ge (2 at 2.81, 1 at 2.85 and 2 at 2.98 Å) and 8 Zr (4 at 3.35 and 4 at 3.63 Å)", "Cu": "6 Zr at 2.67 Å and 2 Cu at 2.84 Å", "Ge": "9 Zr at 2.81 to 2.98 Å"}, "shortest_distances_of_other_pairs_Å": {"Cu–Ge": 3.45, "Ge–Ge": 3.46}, "lowest_mixture_of_other_formulas": [{"formula": "Zr5Ge3", "space_group": "P6_3/mcm", "share_of_atoms": 0.775, "formation_energy_eV_per_atom": -0.874, "structure_is_from": "the Materials Project"}, {"formula": "Zr3Cu4Ge2", "space_group": "P-62m", "share_of_atoms": 0.192, "formation_energy_eV_per_atom": -0.53, "structure_is_from": "the Materials Project"}, {"formula": "Zr14Cu51", "space_group": "P-6", "share_of_atoms": 0.033, "formation_energy_eV_per_atom": -0.176, "structure_is_from": "the Materials Project"}], "energy_above_that_mixture_meV_per_atom": 49}, "notes_on_the_results": {"notes": ["The relaxed crystal is itself among the listed phases, one built by analogy with a form of Zr₅CuSn₃.", "No lower state came from starting with parallel or opposed spins. The first, coarse run had moments, which died in the relaxation."]}, "run_times": {"relaxation_and_ground_state": ["The learned potential PET-MAD, first guess at the structure, which DFT may not use (18 atoms): 14 s on 4 vCPUs (AMD EPYC).", "r²SCAN single point, 3 runs (18 atoms): from 26 s (150 k-points, light settings) to 58 s (36 k-points, spin-polarised) on 4 vCPUs (Intel Xeon), summing to 2.3 min.", "r²SCAN single point, 9 runs (18 atoms, 150 k-points, spin-polarised, light settings): 6 to 80 s each on 16 vCPUs, summing to 3.4 min.", "r²SCAN relaxation, 2 runs (18 atoms, 175 k-points, spin-polarised, 5 steps): 35 to 38 s each on 16 vCPUs (Intel Xeon).", "r²SCAN single point with band energies, 2 runs (18 atoms, 175 k-points, bands at 78 k-points): 10 to 22 s each on 16 vCPUs.", "Together these used 93 vCPU-minutes."]}}